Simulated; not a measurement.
{"formula": "ScSb3S6", "space_group": "P2_1/m", "property": "large polarons", "method": {"name": "r²SCAN+rVV10, by Fröhlich's model and Feynman's solution of it, from the band masses, the Born charges and the vibrations at Γ, with the response to a field in r²SCAN", "program": "dft", "known_error": "In our tests on six simple semiconductors and halides, the electrons' coupling lay within 20% of the value that follows from measurements in five (listed by Devreese, arXiv:cond-mat/0004497) and was half of it in CuCl (whose measured phonon we took from memory), and holes, edges of d or f bands and compounds of Pb, Bi or Po weren't tested."}, "notes": ["Spin–orbit coupling is left out. Where an edge is made of the levels of Sb, other than s levels, it can change that carrier's mass severalfold, and the other values change with the mass.", "Masses are in electron masses, at the polar phonons' energy from each band edge, and α is the Fröhlich coupling. The model leaves out short-range forces, which can trap a carrier whatever its α.", "Here k is in the reciprocal vectors of the cell that is given.", "The remaining notes are on the crystal's structure and ground state.", "Without spin–orbit coupling, a narrow gap in r²SCAN+rVV10 of a compound of Sb, Te, Hg or Tl can be too wide as well as too narrow."], "caution": "Some of these results are doubtful; see the notes after them.", "structure": {"cell": {"a": 10.998, "b": 3.721, "c": 11.532, "beta": 97.74}, "sites": [["Sc", "2e", 0.1814, 0.25, 0.0227], ["Sb", "2e", 0.3367, 0.25, 0.4043], ["Sb", "2e", 0.5734, 0.25, 0.1648], ["Sb", "2e", 0.9869, 0.25, 0.7122], ["S", "2e", 0.1138, 0.25, 0.4342], ["S", "2e", 0.2728, 0.25, 0.7954], ["S", "2e", 0.6306, 0.25, 0.4496], ["S", "2e", 0.6298, 0.25, 0.9667], ["S", "2e", 0.7981, 0.25, 0.8036], ["S", "2e", 0.9544, 0.25, 0.1003]], "relaxed_in": "r²SCAN+rVV10", "starting_structure": "a calculated one from the Alexandria database"}, "values": {"electron_frohlich_coupling": 1.42, "electron_polaron_binding_meV": 38, "electron_polaron_mass_m_e": 0.82, "hole_frohlich_coupling": 1.97, "hole_polaron_binding_meV": 53, "hole_polaron_mass_m_e": 1.5, "mean_longitudinal_polar_phonon_meV": 26}, "ground_state": {"method": "r²SCAN+rVV10", "program": "dft", "energy_above_hull_meV_per_atom": 50, "magnetic_order": "none"}, "notes_on_the_results": {"notes": ["ε∞ is 9.85 and ε₀ is 38.9, and 1/ε∞ − 1/ε₀, as a mean over directions, is 0.0728. The longitudinal polar modes that screen most lie between 13 and 42 meV. One mean stands for them only roughly.", "Electrons, at a point near k = (0.14, 0, 0.09): the conductivity mass is 0.60, and α uses ⟨√m⟩² = 0.66. Summed over the polar modes, α is 1.42, and with a mean phonon of 26 meV the length √(ħ/2mω) is 14.9 Å. The polaron is bound by 37.6 meV, and its mass is 0.82. With the band's anisotropy, the coupling adds to the polaron's mass, to first order, as α = 1.64 would in a round band. By direction and band, the masses run from about 0.35 to 2.0 or more, so one mass stands for them only roughly.", "Holes, at Γ: the conductivity mass is 0.90, and α uses ⟨√m⟩² = 1.3. Summed over the polar modes, α is 1.97, and with a mean phonon of 26 meV the length √(ħ/2mω) is 10.8 Å. The polaron is bound by 52.5 meV, and its mass is 1.5. With the band's anisotropy, the coupling adds to the polaron's mass, to first order, as α = 2.64 would in a round band. By direction and band, the masses run from about 0.57 to 6.1 or more, so one mass stands for them only roughly.", "Each band within 0.12 eV of an edge is calculated out to 0.4 Å⁻¹ from it, and interpolated smoothly between the calculated directions. The conductivity mass is from the carriers' mean squared speed in those bands, by Boltzmann's weights. Their kT is set to two fifths of the phonons' energy, so that a parabolic band's current would be carried at that energy.", "For the coupling and the range of masses, a band is taken as a parabola in each direction, which understates α and the polaron's mass where it flattens further out. Where it doesn't reach the phonons' energy, the parabola is fitted where it comes nearest to that, and is rough. In the coupling, a split-off band counts by its Boltzmann factor at 300 K, or is left out if it's over 0.04 eV away and flat in some direction. A polaron's mass is the conductivity mass times the factor that Feynman's whole solution gives for the ellipsoid that best fits its band.", "With so narrow a calculated gap, ε∞ and a light band's mass can be far off, and the polarons' values with them."]}, "run_times": {"this_property": ["r²SCAN+rVV10 finite-difference Γ-point phonons with their ground state, 2 runs (20 atoms): 5.0 min (56 k-points) and 15 min (210 k-points) on 16 vCPUs (AMD EPYC).", "r²SCAN DFPT permittivity and Born charges with their ground state (20 atoms, 56 k-points, further k-points of its own for the field's response): 96 s on 16 vCPUs (AMD EPYC).", "r²SCAN+rVV10 single point with band energies, 3 runs (20 atoms, 56 k-points): from 8 s (bands at 1 k-point) to 28 s (bands at 105 k-points) on 16 vCPUs (AMD EPYC), summing to 63 s.", "r²SCAN+rVV10 single point with band energies (20 atoms, 56 k-points, bands at 169 k-points): 64 s on 16 vCPUs (Intel Xeon).", "Together these used 6.4 vCPU-hours."]}}